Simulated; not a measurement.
{"formula": "Li3Mn4O8", "space_group": "C2/m", "property": "magnetic ordering temperature, exchange couplings and magnons", "method": {"name": "r²SCAN linear response, with a classical Monte Carlo", "program": "The DFT code and UppASD 6.0.2"}, "notes": ["These values belong to the calculated collinear order, which may well not be the real one, and another order would have others.", "The spins are turned slightly, with all the electrons free to relax, and the energy is mapped on E = −Σ J e·e over pairs of unit vectors, so a positive J favours parallel spins.", "The response leaves out the U with which the crystal was relaxed.", "The model leaves out anisotropy, which can hold a collinear order against a small gain.", "The Curie–Weiss temperature is much rougher than an ordering temperature, and can have the wrong sign where couplings compete.", "A coupling's neighbours are the number of such pairs that an atom of its first site has, on average.", "An element's sites are numbered as they come in the structure.", "The remaining notes are on the crystal's structure and ground state.", "In our tests on oxides, the gap in r²SCAN with a U missed measured ones by 0.5 eV on average, and was about as often too wide as too narrow.", "r²SCAN+U can choose the wrong magnetic order, or give one to a crystal that really has none."], "caution": "The crystal's structure or ground state is in some doubt; see the notes after the results.", "structure": {"cell": {"a": 10.43, "b": 5.653, "c": 5.833, "beta": 122.76}, "sites": [["Li", "2a", 0, 0, 0], ["Li", "4f", 0.25, 0.25, 0.5], ["Mn", "2c", 0, 0, 0.5], ["Mn", "2d", 0, 0.5, 0.5], ["Mn", "4e", 0.25, 0.25, 0], ["O", "4i", 0.2205, 0, 0.7414], ["O", "4i", 0.2438, 0, 0.2152], ["O", "8j", 0.0074, 0.2446, 0.2875]], "relaxed_in": "r²SCAN+U (U = 1.7 eV on Mn)", "starting_structure": "a calculated one from the Materials Project"}, "values": {"curie_temperature_K": null, "mean_field_temperature_K": null, "curie_weiss_temperature_K": -204, "model_keeps_the_order": false, "magnon_bandwidth_meV": null, "mean_spins_with_what_they_induce_μB": {"Mn1": 2.9, "Mn2": 3.92, "Mn3": 3.94}, "chief_couplings": [{"pair": "Mn1–Mn2", "distance_Å": 2.83, "neighbours": 2, "spins": "opposed", "J_meV": -23.3}, {"pair": "Mn3–Mn3", "distance_Å": 2.83, "neighbours": 2, "spins": "opposed", "J_meV": -27.7}, {"pair": "Mn3–Mn3", "distance_Å": 6.02, "neighbours": 1, "spins": "parallel", "J_meV": 1.3}, {"pair": "Mn3–Mn3", "distance_Å": 6.02, "neighbours": 3, "spins": "parallel", "J_meV": 0.6}, {"pair": "Mn1–Mn3", "distance_Å": 3.01, "neighbours": 2, "spins": "parallel", "J_meV": 9.7}, {"pair": "Mn1–Mn3", "distance_Å": 3.01, "neighbours": 2, "spins": "opposed", "J_meV": 7.2}, {"pair": "Mn2–Mn3", "distance_Å": 3.01, "neighbours": 4, "spins": "half opposed", "J_meV": -8.0}, {"pair": "Mn2–Mn3", "distance_Å": 6.44, "neighbours": 2, "spins": "opposed", "J_meV": 0.12}, {"pair": "Mn2–Mn3", "distance_Å": 6.44, "neighbours": 2, "spins": "parallel", "J_meV": 0.08}, {"pair": "Mn2–Mn2", "distance_Å": 5.65, "neighbours": 2, "spins": "parallel", "J_meV": -1.9}]}, "ground_state": {"method": "r²SCAN+U", "program": "dft", "energy_above_hull_meV_per_atom": 36, "magnetic_order": "ferrimagnetic"}, "notes_on_the_results": {"notes": ["In this calculation it is an insulator.", "All of one atom's couplings add up to: Mn1 +50.9, Mn2 +42.4, Mn3 +60.5 meV. In such a sum each counts as positive where it favours this order. The model fades them out between 7 and 14 Å, and each sum is of the faded ones, though the chief couplings are given whole. Pairs that the crystal's symmetry relates have different couplings in this order, which no Heisenberg model on a rigid lattice would give. The couplings are therefore averaged, and then add up to: Mn1 +46.6, Mn2 +45.2, Mn3 +59.8 meV. In the model, parallel spins lie 51 meV per spin above this order, with the structure held.", "Cooled in UppASD, the model ends in a spiral or canted state, 2.4 meV per spin below this order. That gain is 8.3% of the cooled state's energy. In that state the Mn1–Mn3 pairs at 3.01 Å that are opposed in this order have a mean cosine of +0.29, and the Mn2–Mn3 pairs at 3.01 Å that are parallel in this order have a mean cosine of −0.29. That is for the averaged couplings. With those that were calculated, a small turn lowers this order's energy markedly, so a canted state or another order may lie lower.", "In a classical Monte Carlo (UppASD) the cooled state orders at 65 K, against 231 K in mean field. Since that state isn't the collinear order that was calculated, neither of its temperatures is given as a value. Couplings from small turns may not hold so far from the calculated order, so they suggest only that turning some spins would lower it. In one direction its order has next to no stiffness, since its layers or chains are hardly coupled or since couplings cancel, and a lone layer or chain of such spins never quite orders. So the Monte Carlo's figure is only an estimate: the temperature at which the order spreads across the finite sample that was simulated, or across one of its layers. Whether and where the real crystal orders would depend on its anisotropy and on quantum fluctuations, which are left out. In a ferrimagnet the Curie–Weiss temperature describes only the susceptibility far above the transition, and says little about the transition itself.", "The response is on a k-mesh of 216 points, with a smearing of 0.05 eV.", "With the same couplings, quantum spins that all had one S would have mean-field and Curie–Weiss temperatures (S + 1)/S times as large as these classical ones. But the model's moments differ in size, and if the real spins do too, no such factor holds.", "For Cr, Mn, Fe and Ni, r²SCAN's couplings are usually too strong (judging by Alaei et al., arXiv:2504.15764). Classical spins order too low, which partly hides that in the temperature.", "The remaining notes are on the crystal's structure and ground state.", "In its magnetic order, a distortion strains the crystal by up to 0.4%, which is averaged out in the structure that is given."]}, "run_times": {"this_property": ["r²SCAN single point (15 atoms, 120 k-points, spin-polarised, light settings): 9 s on 16 vCPUs (AMD EPYC).", "r²SCAN single point with exchange couplings (15 atoms, 6×6×6 k-mesh, spin-polarised): 2.1 min on 16 vCPUs (Intel Xeon).", "UppASD, classical Heisenberg Monte Carlo temperature scan with the model's ground state (4 spins and 632 couplings per cell, supercells of some thousands of spins): 4.5 min on 2 vCPUs (AMD EPYC).", "Together these used 44 vCPU-minutes."]}}